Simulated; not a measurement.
{"formula": "Ba3BiN", "space_group": "P6_3/mmc", "property": "band gap under pressure", "method": {"name": "r²SCAN+rVV10, from cells of slightly less and more volume with the shape and atoms relaxed, at 0 K", "program": "dft", "known_error": "In our tests of r²SCAN on nine mostly stiff crystals without moments, the gap's dE/d ln V was on average 1.0 eV from the measured one and its dE/dP 7 meV per GPa, though a soft crystal's error per GPa can be many times that."}, "notes": ["The slopes leave out spin–orbit coupling, which can change them.", "The remaining notes are on the crystal's structure and ground state.", "Without spin–orbit coupling, the gap in r²SCAN+rVV10 of a compound of Pb, Bi or Po can be far wider than the real one, as it is in PbTe and Bi₂Te₃.", "With spin–orbit coupling a gap in r²SCAN+rVV10 is usually too narrow, so it needn't be nearer the real one than the gap without."], "caution": "The crystal's structure or ground state is in some doubt; see the notes after the results.", "values": {"gap_slope_with_pressure_meV_per_GPa": -60.1, "gap_slope_with_log_volume_eV": 1.74, "least_direct_gap_slope_with_log_volume_eV": 1.74, "hydrostatic_bulk_modulus_GPa": 29.0}, "structure": {"cell": {"a": 7.616, "c": 6.667}, "sites": [["Ba", "6h", 0.8413, 0.6826, 0.25], ["Bi", "2c", "1/3", "2/3", 0.25], ["N", "2a", 0, 0, 0]], "relaxed_in": "r²SCAN+rVV10", "starting_structure": "a calculated one from the Materials Project"}, "ground_state": {"method": "r²SCAN+rVV10", "program": "dft", "energy_above_hull_meV_per_atom": 0, "band_gap_eV": 1.06, "band_gap_with_spin_orbit_eV": 0.74, "magnetic_order": "none"}, "notes_on_the_results": {"notes": ["With 2% less and more volume (steps of 0.02 in ln V), and the shape and atoms relaxed, the pressure changes by +0.60 and −0.55 GPa, which is a bulk modulus of 29.0 GPa. Each 1% of volume changes a by 0.36% and c by 0.28%.", "The r²SCAN+rVV10 gap changes by −36 meV when squeezed and by +34 meV when stretched, so dE/d ln V is 1.74 eV and dE/dP is −60.1 meV per GPa.", "The gap stays direct, so the least direct gap has nearly the same slope.", "The remaining notes are on the crystal's structure and ground state.", "Learned potentials relaxed some other structures of this formula and put them higher, and DFT didn't calculate them, so one may still be lower."]}, "run_times": {"this_property": ["r²SCAN+rVV10 relaxation in a fixed cell, 5 runs (10 atoms, 150 k-points): from 7 s to 21 s (both of those: 1 step) on 16 vCPUs (AMD EPYC), summing to 72 s.", "r²SCAN+rVV10 single point with band energies, 3 runs (10 atoms, 36 k-points, bands at 28 k-points): 13 to 14 s each on 4 vCPUs (AMD EPYC), summing to 41 s.", "Together these used 22 vCPU-minutes."]}}